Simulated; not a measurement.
{"formula": "Sc6GaSb2", "space_group": "P-62m", "property": "electric field gradients and quadrupole couplings", "method": {"name": "r²SCAN", "program": "dft", "known_error": "In our tests on 74 crystals, none a known magnet or with a U, 83 quadrupole couplings lay typically 10% from the measured ones, but small ones can be far off, and in four salts with nearly degenerate d orbitals Fe's Mössbauer splittings were mostly 1.6 to 3 times too large."}, "notes": ["The gradients are for atoms at rest. Vzz is the tensor's principal value of largest size. A coupling is the size of eQVzz/h, for the isotope's tabulated quadrupole moment Q (Stone, IAEA, INDC(NDS)-0833, 2021). A site's number counts its element's sites in the structure's order.", "Spin–orbit coupling is left out, which can move the gradients at and beside Sb. In our tests it moved some heavy elements' by next to nothing, and Bi's in Bi₂Se₃ by over half.", "The gradients are those of the magnetic state, whose order, uneven filling of the orbitals or slight distortion can give a site a gradient or an asymmetry that the structure's symmetry forbids. Where it makes a site's atoms differ, the largest is given. An NQR line leaves out the hyperfine field of that order, which would split it.", "The remaining notes are on the crystal's structure and ground state.", "r²SCAN can give a metal moments that are too large, or that the real one lacks, and can choose the wrong order."], "caution": "Some of these results are doubtful; see the notes after them.", "values": {"sites": {"Sc1": {"Vzz_1e21_V_per_m2": -2.06, "asymmetry": 0.52, "isotope": "45Sc", "quadrupole_coupling_size_MHz": 11.0, "highest_NQR_line_MHz": 2.28}, "Sc2": {"Vzz_1e21_V_per_m2": 1.56, "asymmetry": 0.71, "isotope": "45Sc", "quadrupole_coupling_size_MHz": 8.3, "highest_NQR_line_MHz": 1.68}, "Ga": {"Vzz_1e21_V_per_m2": -7.36, "asymmetry": 0.0, "isotope": "69Ga", "quadrupole_coupling_size_MHz": 30.4, "highest_NQR_line_MHz": 15.2}, "Sb": {"Vzz_1e21_V_per_m2": 1.4, "asymmetry": 0.0, "Vzz_axis": "along c", "isotope": "121Sb", "quadrupole_coupling_size_MHz": 18.4, "highest_NQR_line_MHz": 5.51}}}, "structure": {"cell": {"a": 7.584, "c": 4.136}, "sites": [["Sc", "3f", 0.4038, 0, 0], ["Sc", "3g", 0.7598, 0, 0.5], ["Ga", "1a", 0, 0, 0], ["Sb", "2d", "1/3", "2/3", 0.5]], "relaxed_in": "r²SCAN", "starting_structure": "a calculated one from the Alexandria database"}, "ground_state": {"method": "r²SCAN", "program": "dft", "energy_above_hull_meV_per_atom": 0, "magnetic_order": "ferromagnetic"}, "notes_on_the_results": {"notes": ["By Löwdin's projections, Sb's p orbital along the axis of Vzz holds 1.38 electrons, and the two across it 1.38 each on average. These counts move charge from anions to cations, so they compare only between sites with like neighbours, and to about 0.03 electron. In our tests an imbalance of under 0.2 electron followed the gradient poorly.", "At Sc1, Sc2 and Ga, a coarser mesh of k-points may change the gradient by up to a quarter, or by 0.04 × 10²¹ V/m² where it is small."]}, "run_times": {"this_property": ["r²SCAN single point with electric field gradients, 2 runs (9 atoms, spin-polarised): 55 s (1,215 k-points) and 1.8 min (2,420 k-points) on 16 vCPUs (AMD EPYC).", "r²SCAN single point (9 atoms, 576 k-points, spin-polarised): 2.4 min on 4 vCPUs (AMD EPYC).", "Together these used 53 vCPU-minutes."]}}